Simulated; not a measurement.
{"formula": "GeI2", "space_group": "P-3m1", "property": "an insulator's quasiparticle gap, as photoemission measures it", "method": {"name": "G₀W₀, starting from the crystal as relaxed in r²SCAN+rVV10", "program": "dft", "settings": {"start": "r²SCAN"}, "as_run": ["G₀W₀ from r²SCAN, by the DFT code, on the structure that r²SCAN+rVV10 relaxed in the DFT code, with the screening's full dependence on frequency and without spin–orbit coupling or phonons."], "by_quantity": ["band gap, least direct gap: G₀W₀ from r²SCAN"], "in_general": "One step of many-body perturbation theory corrects a starting functional's band edges for screened exchange and correlation. Excitons, phonons and spin–orbit coupling, which usually lower absorption edges, are left out. Started from r²SCAN it averaged 0.1 eV above 24 simple solids' measured gaps, and started from HSE06 0.3, scattering by 0.2. From r²SCAN, shallow filled d levels left gaps too narrow, by 1.4 eV in CuCl and 0.5 in ZnO, probably partly because our basis is incomplete. The DFT code calculates the quasiparticle levels. Our own scripts extrapolate them in plane waves and k-points, interpolate the corrections onto the crystal's denser bands, and for heavy atoms may estimate spin–orbit coupling from its effect in r²SCAN."}, "notes": ["G₀W₀ from r²SCAN, by the DFT code, on the structure that r²SCAN+rVV10 relaxed in the DFT code, with the screening's full dependence on frequency and without spin–orbit coupling or phonons."], "caution": "Some of these results are doubtful; see the notes after them.", "structure": {"cell": {"a": 4.223, "c": 6.895}, "sites": [["Ge", "1a", 0, 0, 0], ["I", "2d", "1/3", "2/3", 0.2534]], "relaxed_in": "r²SCAN+rVV10", "starting_structure": "a calculated one from the Materials Cloud three-dimensional crystals database, as copied in the data set Massive Atomic Diversity"}, "values": {"band_gap_by_G₀W₀_from_r²SCAN_in_eV": 2.86, "least_direct_gap_by_G₀W₀_from_r²SCAN_in_eV": 2.9, "excess_of_the_least_direct_gap_over_the_band_gap_by_G₀W₀_from_r²SCAN_in_eV": 0.04}, "notes_on_the_results": {"notes": ["Band gap by G₀W₀: 2.86 eV, indirect, from a point near k = (0.1, 0, 0.42) to A. At their nearest, the two edges' k-points lie 0.19 Å⁻¹ apart. The least direct gap is 2.90 eV, at A. Other k-points, in another valley or along a flat band, lie so near an edge in energy that whether the gap is direct is too close to tell. Taken at face value, the valence band is 0.04 eV lower at a point near k = (0.19, 0, 0.19) than at a point near k = (0.1, 0, 0.42). Here k is in the reciprocal axes of the conventional cell.", "In r²SCAN without rVV10, G₀W₀'s two edge states lie 2.22 eV apart. With bare exact exchange in place of r²SCAN's exchange and correlation they would lie 7.5 eV apart, so screening takes back 4.6 eV. The quasiparticles' weights Z are 0.77 at the top and 0.79 at the bottom.", "Convergence: 72 k-points, with the screening and the empty bands cut off at 100 eV, give an unconverged 2.81 eV. Extrapolating the mesh, from 24 and 72 points, changes that by 0.00 eV. Extrapolating the basis, by runs with harder PAW files and cutoffs of up to 260 eV on a coarser mesh, and by a remainder that is fitted to higher cutoffs in small cells, changes it by +0.06 eV. An edge lies between the mesh's points, where the correction is interpolated. The numerical error is about ±0.06 eV, mostly from the basis.", "Spin–orbit coupling narrows r²SCAN's gap by 0.14 eV. Its effect varies with k, and applied point by point it would leave G₀W₀ with about 2.74 eV."], "on_the_method": {"caveats": ["An edge lies between the mesh's points, where the correction is interpolated. The numerical error is about ±0.06 eV, mostly from the basis."], "uncertainty_of_the_calculation": {"band gap": "0.06 eV"}}}, "run_times": {"this_calculation": ["G₀W₀@r²SCAN quasiparticle energies with their ground state, 6 runs (3 atoms): from 4 s (2×2×2 k-mesh, 266 bands, 100 eV screening cutoff) to 24 s (2×2×2 k-mesh, 1,038 bands, 260 eV screening cutoff) on 4 vCPUs (AMD EPYC), summing to 63 s.", "r²SCAN+rVV10 single point with band energies, 2 runs (3 atoms, 144 k-points): 4 s (bands at 10 k-points) and 4 s (bands at 2 k-points) on 4 vCPUs (AMD EPYC).", "r²SCAN single point, 2 runs (3 atoms): 5 s (144 k-points) and 5 s (450 k-points) on 4 vCPUs (AMD EPYC).", "r²SCAN single point with band energies, 5 runs (3 atoms, 144 k-points): from 4 s (bands at 70 k-points) to 5 s (bands at 15 k-points) on 4 vCPUs (AMD EPYC), summing to 21 s.", "r²SCAN+SOC single point with band energies (3 atoms, 144 k-points, with a search for the band edges over many further k-points): 23 s on 4 vCPUs (Intel Xeon).", "Together these used 8.3 vCPU-minutes."]}}